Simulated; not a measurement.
{"formula": "K2CuGa3Se6", "space_group": "C2/c", "property": "relaxed structure and ground state", "method": {"name": "BLYP", "program": "dft", "in_general": "The crystal is relaxed with density functional theory in a plane-wave PAW code, using BLYP, a GGA functional, with spin. DFT starts from a learned potential's guess (PET-MAD or PET-OMat) where that lies near the starting structure, and from the starting structure too where the guess goes far. A few collinear magnetic orders are tried wherever a moment survives, and the relaxation keeps the starting symmetry unless such an order lowers it. All this is at 0 K, for perfectly ordered crystals, without zero-point energy, spin–orbit coupling, a Hubbard U or long-range dispersion forces."}, "values": {"volume_Å3_per_atom": 29.14, "density_g_per_cm3": 3.92, "formation_energy_eV_per_atom": -0.846, "band_gap_eV": 0.8, "least_direct_gap_eV": 0.8, "magnetic_order": "none"}, "structure": {"cell": {"a": 11.453, "b": 11.485, "c": 21.47, "beta": 97.81}, "sites": [["K", "8f", 0.0892, 0.1962, 0.0811], ["K", "8f", 0.1747, 0.4299, 0.4188], ["Cu", "8f", 0.2506, 0.3134, 0.25], ["Ga", "4e", 0, 0.0572, 0.25], ["Ga", "4e", 0, 0.5696, 0.25], ["Ga", "8f", 0.0337, 0.1867, 0.8814], ["Ga", "8f", 0.217, 0.4365, 0.62], ["Se", "8f", 0.0896, 0.2973, 0.5505], ["Se", "8f", 0.1021, 0.4368, 0.1825], ["Se", "8f", 0.1115, 0.0576, 0.6801], ["Se", "8f", 0.1363, 0.1902, 0.3174], ["Se", "8f", 0.1473, 0.3156, 0.8198], ["Se", "8f", 0.1915, 0.0759, 0.9496]], "relaxed_in": "BLYP", "starting_structure": "a measured one from the Crystallography Open Database", "before_relaxation": {"space_group": "C2/c", "cell": {"a": 11.031, "b": 11.05, "c": 20.808, "beta": 97.71}, "sites": [["K", "8f", 0.0847, 0.1906, 0.0797], ["K", "8f", 0.1667, 0.4371, 0.4196], ["Cu", "8f", 0.2499, 0.3129, 0.2504], ["Ga", "4e", 0, 0.0569, 0.25], ["Ga", "4e", 0, 0.5678, 0.25], ["Ga", "8f", 0.0323, 0.1871, 0.8809], ["Ga", "8f", 0.2174, 0.4381, 0.6202], ["Se", "8f", 0.0854, 0.302, 0.5499], ["Se", "8f", 0.101, 0.4343, 0.1808], ["Se", "8f", 0.1129, 0.0582, 0.6795], ["Se", "8f", 0.1355, 0.1903, 0.3184], ["Se", "8f", 0.1479, 0.3168, 0.8204], ["Se", "8f", 0.1862, 0.0725, 0.9505]]}}, "measured": ["Measured at an unlisted temperature: a = 11.031 Å, b = 11.050 Å, c = 20.808 Å and β = 97.71° (Ma et al., Inorganic Chemistry, 2003; COD 4313156). The relaxed volume is 11.3% larger. In the measured cell, the relaxed fractional coordinates put every atom within 0.13 Å of its measured place."], "notes_on_the_results": {"notes": ["Relaxed K₂CuGa₃Se₆: space group C2/c, 48 atoms in the primitive cell, 29.14 Å³ per atom, 3.92 g/cm³", "Neighbours: K1 and K2 have 7 Se at 3.45 to 3.75 Å [1 more Se at 4.47 Å]. Cu has 4 Se (2 at 2.51 and 2 at 2.52 Å) [CuSe₄ tetrahedron, angles 107 to 114°]. Ga1, Ga2, Ga3 and Ga4 have 4 Se at 2.47 to 2.51 Å [GaSe₄ tetrahedron, angles 103 to 116°]. Se1 and Se6 have 2 Ga at 2.51 Å (108° apart) and 3 K at 3.46 to 3.75 Å. Se2, Se3, Se4 and Se5 have 2 Ga at 2.47 to 2.50 Å, 1 Cu at 2.51 to 2.52 Å and 2 K at 3.45 to 3.60 Å. The shortest Ga–Ga distance is 3.96 Å and Cu–Ga 3.99 Å.", "Formation energy: −0.846 eV per atom, from bcc K (space group Im-3m), fcc Cu (space group Fm-3m), α-Ga (space group Cmce) and trigonal Se (space group P3_121).", "Magnetism: no moments survive from a start with parallel spins.", "Band gap (BLYP): 0.80 eV, direct, at Γ."]}, "run_times": {"this_calculation": ["The learned potential PET-MAD, first guess at the structure, which DFT may not use (48 atoms): 14 s on 4 vCPUs (AMD EPYC).", "BLYP single point, 3 runs (48 atoms): from 39 s (32 k-points) to 41 s (64 k-points) on 16 vCPUs, summing to 2.0 min.", "BLYP relaxation, 2 runs (48 atoms): 25 s (16 k-points, 2 steps) and 33 s (9 k-points, 7 steps) on 16 vCPUs.", "BLYP single point with band energies, 2 runs (48 atoms, 18 k-points): 59 s (bands at 23 k-points) and 63 s (bands at 51 k-points) on 16 vCPUs (AMD EPYC).", "Together these used 81 vCPU-minutes."]}}